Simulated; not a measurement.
{"formula": "Na3Bi3US8", "space_group": "R-3m", "property": "magnetic ground state among collinear orders", "method": {"name": "r²SCAN+rVV10", "program": "dft", "known_error": "On compounds of Ce, Yb and the actinides in our tests, it told rightly whether a magnet has a net moment or is an antiferromagnet in 29 of 41, and gave moments to 30 of 43 that have no magnetic order. Its competing phases and elements may have used any of our builds. Put on one zero, their energies agreed within 0.13 meV per atom in nine of ten, but about one magnetic run in fifty ended in another state."}, "notes": ["The moments are spins alone, and a site's is that within a sphere whose radius is about 0.4 of its atom's shortest bond.", "The values with spin–orbit coupling rest on a further run, with no atom moved and the spins started along c. All the others leave it out. A small change in an actinide's spin doesn't show that the coupling matters little.", "A partly filled 5f shell has several states in r²SCAN, and a calculation can end in one that is up to 0.1 eV per atom above the lowest, with another gap and another ranking of the magnetic orders.", "The moments on uranium are the spins alone, without the orbital moment, which opposes the spin and is usually as large or larger. The real moments on uranium, and their order, may be quite different, or they may vanish.", "r²SCAN puts the filled 5f levels of uranium too high and the empty ones too low, so the real gap may be much wider than r²SCAN's.", "The ground state's band edges weren't searched for again with spin–orbit coupling, so its gap with that may be too wide. The ground state's two gaps alone don't show whether spin–orbit coupling has inverted the bands.", "With spin–orbit coupling a gap in r²SCAN+rVV10 is usually too narrow, unless the bands are inverted, so it needn't be nearer the real one than the gap without."], "caution": "Some of these results are doubtful; see the notes after them.", "structure": {"cell": {"a": 8.075, "c": 19.939}, "sites": [["Na", "9d", 0.5, 0, 0.5], ["Bi", "9e", 0.5, 0, 0], ["U", "3a", 0, 0, 0], ["S", "6c", 0, 0, 0.2528], ["S", "18h", 0.1608, 0.8392, 0.0766]], "relaxed_in": "r²SCAN+rVV10", "starting_structure": "a calculated one from the Alexandria database"}, "values": {"magnetic_order": "antiferromagnetic", "kind_of_order_is_decided_in_this_method": true, "net_moment_μB_per_formula_unit": 0.0, "site_moments_μB": {"U": [1.9, -1.9]}, "with_spin_orbit": {"sizes_of_spin_moments_μB": {"U": 1.76}}, "without_it_on_the_same_k_points": {"sizes_of_spin_moments_μB": {"U": 1.9}}, "list_of_orders_from_another_structure_or_filling": [{"order": "the ground state's order (spins opposed in 2/3 of the U–U pairs at 8.06 Å and 2/3 at 8.13 Å)", "energy_meV_per_magnetic_atom": -312}, {"order": "spins opposed in 2/3 of the U–U pairs at 8.06 Å and 1/3 at 8.13 Å", "energy_meV_per_magnetic_atom": -312}, {"order": "parallel spins", "energy_meV_per_magnetic_atom": 0}, {"order": "spins opposed in none of the U–U pairs at 8.06 Å and all at 8.13 Å", "energy_meV_per_magnetic_atom": 0.7}]}, "ground_state": {"method": "r²SCAN+rVV10", "program": "dft", "energy_above_hull_meV_per_atom": 22}, "notes_on_the_results": {"notes": ["By their coarse meshes of k-points, the list's energies can be several meV off.", "Spins are opposed in 2/3 of the U–U pairs at 8.08 Å and in 2/3 at 8.12 Å. The spins form alternating (012) layers, 5.7 Å apart. With its spins parallel, the net moment is 2.00 μB per formula unit, which counts the spin outside the spheres too.", "This is the lowest state found from seven collinear starts. The list's distances and energies, per U, are from rougher runs with fewer k-points, on the structure to which parallel spins first relaxed. With the two compared states relaxed and with the full k-points, this state lies 1.1 meV per U below parallel spins. The list leaves out the state without moments, which lies at +727. In the list, the states at 0 and +0.7 are metals.", "Parallel spins gain 316 meV per U on leaving the crystal's symmetry, under which the electrons share a degenerate level's orbitals equally. That comes from filling some of those orbitals rather than others, together with the distortion, and mostly from the filling if the atoms hardly move. The comparison of the orders allows for it.", "Spin–orbit coupling, which the search of orders leaves out, splits an f shell's levels by itself, so the real crystal may gain nothing by distorting.", "In its magnetic order, a distortion strains the crystal by up to 0.3%, which is averaged out in the structure that is given.", "The list is from before parallel spins gained 316 meV per U, so its differences hold much of that gain, and aren't couplings of the spins."]}}